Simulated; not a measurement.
{"formula": "KIn2WF8", "space_group": "C2/m", "property": "a calculation that gave no result", "of": {"calculation": "a calculation of field gradients", "settings": {"element": "In", "spin_orbit": false}}, "method": {"name": "a calculation of field gradients, for the crystal as relaxed in r²SCAN+U (U = 3 eV on W)", "program": "dft"}, "notes": ["The remaining notes are on the crystal's structure and ground state.", "The gap in r²SCAN+U may be too narrow, but a U on Mo or W can also open a gap in a crystal that is really a metal.", "The magnetic orders were compared without spin–orbit coupling, which is strong on W, and can change which is lowest.", "r²SCAN+U can choose the wrong magnetic order, or give one to a crystal that really has none."], "caution": "The crystal's structure or ground state is in some doubt; see the notes after the results.", "structure": {"cell": {"a": 7.874, "b": 7.783, "c": 6.857, "beta": 97.63}, "sites": [["K", "2a", 0, 0, 0], ["In", "4i", 0.4874, 0, 0.7317], ["W", "2c", 0, 0, 0.5], ["F", "4g", 0, 0.3397, 0], ["F", "4i", 0.2034, 0, 0.721], ["F", "8j", 0.1065, 0.1747, 0.3531]], "relaxed_in": "r²SCAN+U (U = 3 eV on W)", "starting_structure": "a calculated one from the Alexandria database"}, "ground_state": {"method": "r²SCAN+U", "program": "dft", "energy_above_hull_meV_per_atom": 175, "magnetic_order": "antiferromagnetic", "kind_of_order_is_decided_in_this_method": false}, "notes_on_the_results": {"notes": ["The electrons settled in another state when they were calculated again.", "The remaining notes are on the crystal's structure and ground state.", "The crystal's relaxation began in space group P-1 with 12 atoms in the primitive cell, and ended within 0.03 Å of the higher symmetry of space group C2/m.", "Started from a learned potential's guess instead, DFT relaxes the crystal into another form, with space group P-1 and 20.39 Å³ per atom, which is 5 meV per atom lower, and which the energy above the hull doesn't count.", "The lowest calculated mixture of competing phases rests on the fitted energy of W, with which that metal's compounds are usually off by 0.1 eV for each of its atoms, and seldom by over 0.3. Alloys and other metal-rich compounds of W are left out in r²SCAN+U, and one of them might lower the mixture."]}, "run_times": {"this_calculation": ["r²SCAN+U single point with electric field gradients, 3 runs (24 atoms, 100 k-points, spin-polarised): 62 to 77 s each on 16 vCPUs (Intel Xeon), summing to 3.6 min."]}}